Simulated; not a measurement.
{"formula": "Li4BiInO6", "space_group": "C2", "property": "orbital make-up of the electronic states", "method": {"name": "r²SCAN, with Löwdin's projections of the states", "program": "our DFT code", "known_error": "In our tests on 61 crystals, our DFT code and VASP agreed within 0.05 eV on a centre and 1 point on a share nine times in ten, but another choice of orbitals often changes a share by 10 to 60% of itself, and typically moves a centre by 0.1 eV, or by 0.3 for an early metal's d and 0.7 for a metal's p."}, "notes": ["Our DFT code projects the states on free atoms' orbitals, made orthogonal by Löwdin's method, and our own script averages over energy, so counts and shares are approximate.", "A shell's centre is the mean energy of the middle 80% of its filled states, over all its element's atoms, and its marks are the means around their 10% and 90% points. Its count includes its share of the bonds, so a formally empty shell has one too.", "What a shell has below the lowest energy that is counted, as in the 2s bands of N, O and F, is left out, so its count can be short.", "Energies are from the valence-band top, and states are counted down to −12 eV, or −17 for Bi 6s and In 5s. A shell may have gaps between its marks, so its centre is a mean and needn't be a level. Weight in a distant band can pull a mark far out, and the centre too.", "The shares of the highest filled and the lowest empty state are means over any states that are degenerate with them. Those within 0.3 eV can differ, since a flatter band nearby can outweigh that state.", "The rest of the states lies in shells that aren't named, such as most elements' outer s, or in no orbital, as between the atoms. Most metals' empty p shells aren't projected on, so their neighbours' counts and shares take in part of that weight.", "These states are calculated without spin–orbit coupling, which would split Bi 6p and In 5p.", "The remaining notes are on the crystal's structure and ground state.", "The gap of an oxide of Zn, Cd, In or tetravalent Sn in r²SCAN is often half the real one."], "values": {"filled_shells": {"Bi 6s": {"electrons_per_atom": 1.0, "centre_eV": -8.17, "lower_mark_eV": -8.3, "upper_mark_eV": -8.1}, "Bi 6p": {"electrons_per_atom": 1.1, "centre_eV": -3.59, "lower_mark_eV": -4.2, "upper_mark_eV": -2.3}, "In 5s": {"electrons_per_atom": 0.6, "centre_eV": -4.41, "lower_mark_eV": -6.3, "upper_mark_eV": -3.9}, "In 5p": {"electrons_per_atom": 0.7, "centre_eV": -2.7, "lower_mark_eV": -4.1, "upper_mark_eV": -1.4}, "O 2p": {"electrons_per_atom": 5.1, "centre_eV": -1.58, "lower_mark_eV": -4.0, "upper_mark_eV": -0.3}}, "shares_within_0.3_eV_of_the_valence_band_top_percent": {"O 2p": 97, "the rest": 3}, "shares_within_0.3_eV_of_the_conduction_band_bottom_percent": {"O 2p": 47, "Bi 6s": 18, "In 5s": 3, "the rest": 32}, "shares_of_the_highest_filled_state_percent": {"O 2p": 97, "the rest": 3}, "shares_of_the_lowest_empty_state_percent": {"O 2p": 42, "Bi 6s": 17, "In 5s": 3, "the rest": 38}}, "structure": {"cell": {"a": 5.415, "b": 9.357, "c": 5.283, "beta": 110.03}, "sites": [["Li", "2a", 0, 0, 0], ["Li", "2a", 0, 0.3113, 0], ["Li", "2a", 0, 0.6508, 0], ["Li", "2b", 0, 0.1549, 0.5], ["Bi", "2b", 0, 0.488, 0.5], ["In", "2b", 0, 0.8224, 0.5], ["O", "4c", 0.2351, 0.6509, 0.7451], ["O", "4c", 0.241, 0.4868, 0.262], ["O", "4c", 0.2457, 0.33, 0.742]], "relaxed_in": "r²SCAN", "starting_structure": "a calculated one from the Open Quantum Materials Database"}, "ground_state": {"method": "r²SCAN", "program": "our DFT code", "energy_above_hull_meV_per_atom": 0, "magnetic_order": "none"}, "run_times": {"this_property": ["Our DFT code, r²SCAN single point with density of states (12 atoms, 180 k-points, 1,859-point k-mesh for the density of states): 26 s on 16 vCPUs (AMD EPYC)."]}}